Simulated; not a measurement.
{"formula": "ThOSe", "space_group": "P4/nmm", "property": "relaxed structure and ground state", "method": {"name": "r²SCAN0", "program": "dft", "in_general": "The crystal is relaxed with density functional theory in a plane-wave PAW code, using r²SCAN0, a hybrid of r²SCAN with a quarter of exact exchange, with spin. DFT starts from a learned potential's guess (PET-MAD or PET-OMat) where that lies near the starting structure, and from the starting structure too where the guess goes far. A few collinear magnetic orders are tried wherever a moment survives, and the relaxation keeps the starting symmetry unless such an order lowers it. All this is at 0 K, for perfectly ordered crystals, without zero-point energy, spin–orbit coupling, a Hubbard U or long-range dispersion forces. Here r²SCAN relaxes each crystal first and searches its magnetic orders. r²SCAN0 then relaxes it again on a coarser k-mesh, and its energy is corrected to the usual mesh by the change that r²SCAN shows between the two. In HSE06, where we tested it, that leaves an error of about 2 meV per atom in an insulator, and up to 20 in a metal. Where both functionals give a crystal no moments and a gap of over 0.15 eV, and r²SCAN shows that the coarser mesh displaces its structure, that is corrected in the same way.", "caveats": ["r²SCAN0 is meant for wide gaps. In our tests, those that it put under 5 eV were 0.8 eV too wide on average."]}, "notes": ["Thorium has no stable isotope, so this crystal is radioactive."], "structure": {"origin_choice": 2, "cell": {"a": 4.024, "c": 7.043}, "sites": [["Th", "2c", 0.25, 0.25, 0.1877], ["O", "2a", 0.75, 0.25, 0], ["Se", "2c", 0.25, 0.25, 0.6382]], "relaxed_in": "r²SCAN0", "starting_structure": "a measured one from the Crystallography Open Database", "before_relaxation": {"space_group": "P4/nmm", "origin_choice": 2, "cell": {"a": 4.018, "c": 7.02}, "sites": [["Th", "2c", 0.25, 0.25, 0.1896], ["O", "2a", 0.75, 0.25, 0], ["Se", "2c", 0.25, 0.25, 0.6367]]}}, "values": {"volume_Å3_per_atom": 19.01, "density_g_per_cm3": 9.52, "formation_energy_eV_per_atom": -3.365, "band_gap_eV": 2.56, "least_direct_gap_eV": 2.56, "magnetic_order": "none"}, "measured": ["Measured at 100 K: a = 4.018 Å and c = 7.020 Å (Koscielski et al., Inorganic Chemistry, 2012; COD 4329800). The relaxed volume is 0.6% larger. In the measured cell, the relaxed fractional coordinates put every atom within 0.02 Å of its measured place."], "notes_on_the_results": {"notes": ["Relaxed ThOSe: space group P4/nmm, 6 atoms in the primitive cell, 19.01 Å³ per atom, 9.52 g/cm³", "Neighbours: Th has 4 O at 2.41 Å and 5 Se (4 at 3.10 and 1 at 3.17 Å) [1 more Se at 3.87 Å]. O has 4 Th at 2.41 Å. Se has 5 Th (4 at 3.10 and 1 at 3.17 Å). The shortest Th–Th distance is 3.88 Å.", "Formation energy: −3.365 eV per atom, from fcc Th (space group Fm-3m), O₂ molecules and trigonal Se (space group P3_121).", "Magnetism: no moments.", "r²SCAN had relaxed the crystal to 19.22 Å³ per atom.", "Band gap (r²SCAN0): 2.56 eV, direct, at Γ. On this structure r²SCAN's gap is 1.20 eV, and direct. r²SCAN0 is meant for wide gaps. In our tests, those that it put under 5 eV were 0.8 eV too wide on average."]}, "run_times": {"this_calculation": ["r²SCAN single point, 4 runs (6 atoms): from 5 s (72 k-points, spin-polarised) to 10 s (384 k-points) on 4 vCPUs, summing to 29 s.", "r²SCAN relaxation (6 atoms, 72 k-points, 7 steps): 9 s on 4 vCPUs (AMD EPYC).", "r²SCAN0 relaxation (6 atoms, 75 k-points, 5 steps): 22 s on 16 vCPUs (AMD EPYC).", "r²SCAN single point with band energies, 2 runs (6 atoms, 72 k-points): 5 s (bands at 3 k-points) and 6 s (bands at 63 k-points) on 4 vCPUs (AMD EPYC).", "r²SCAN0 single point (6 atoms, 128 k-points): 32 s on 16 vCPUs (Intel Xeon).", "Together these used 18 vCPU-minutes."]}}